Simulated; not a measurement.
{"property": "XPS core-level shifts at a defect", "host": "hafnon, HfSiO₄", "formula": "HfSiO4", "space_group": "I4_1/amd", "defect": "B on a site of Si next to a vacancy of O", "symbol": "B_Si–v_O(+1)", "charge": 1, "series": ["Core-level shifts of B in hafnon, HfSiO₄", "Core-level shifts of the host's atoms around a guest on a site of Si next to a vacancy of O in hafnon, HfSiO₄"], "method": "Every value is calculated by DFT, and not measured, in the plane-wave PAW program VASP 6.6.1. The cell has 180 sites, on a lattice from r²SCAN in our DFT code, with one mean-value k-point, a cutoff of 410 eV and the PAW files B_GW, Hf_sv_GW, O and Si_GW. The start is the lowest state of this charge in an earlier search of many sites, shapes and spins, in r²SCAN and HSE06. Its relaxation is in the meta-GGA r²SCAN, as a closed shell. That state's bonds, charges and core levels are used to choose at most three atoms, within 5.5 Å of the defect. On that structure, r²SCAN, the screened hybrid HSE06 and the GGA PBEsol give each one's binding energy as the difference of two total energies (ΔSCF), without and with a whole core hole. Its electron leaves the cell, the valence electrons relax, and the atoms and the other core electrons are held. The hole has no spin, and there is no spin–orbit coupling. Such an energy holds a constant of the PAW file, so only its shift is given, from a reference in the same supercell. Our own code aligns each cell with the perfect one by its far atoms' core levels, and takes out the potential of a charged defect's images, as Kumagai and Oba's point charges (Phys. Rev. B 89, 195205) in the crystal's calculated static permittivity. Bader charges are from critic2, with the smooth valence density summed in the whole density's basins, so they can differ from all-electron ones. The warm-ups start from neutral atoms' density, which in a charged cell draws a harmless warning from VASP's mixer (BRMIX).", "definitions": "A positive shift is to a higher binding energy. It's that between two peaks of one sample, with one Fermi level, in the limit of few defects. A defect that moves the Fermi level also moves all the peaks together, which isn't counted. A charged defect's own potential is counted, with no screening by free carriers or by a nearby defect of the other sign. The initial-state part is from the Kohn–Sham core level in the ground state, and the screening part is the rest, which is negative where the electrons screen the hole better than at the reference. The final state is the one that an SCF with a closed shell reached, and there are no satellites, widths or intensities. Few atoms lie beside a dilute defect, so a shift doesn't show that its peak could be seen. A small v is a vacancy.", "lab_check": "This method missed its lab check, whose mark was a mean miss of 25%. On 36 shifts of a host's atom with one or two known bonds changed, r²SCAN's mean miss was 0.63 eV, or 56% of the measured shifts' mean size (59% in HSE06 and 52% in PBEsol). Of the 34 that were measured at 0.3 eV or more, it gave 33 the right sign and 1 almost no shift, but it gave the smaller shift of Si–H in silicon the wrong sign. All are lines of O, C, Si, Ge or As, so no metal's line was checked, and none was measured at a lone defect in a bulk crystal. They are of the same bond at a surface, at an interface or in a film, where its strain, screening and charge differ. Our shift was too large in 13 of the 14 where our defect was charged (mostly O–H), and too small in 15 of the 22 where it was neutral. On 6 shifts between two forms of a guest, mostly in heavily doped or implanted samples, r²SCAN's mean miss was 2.55 eV (89%), with every sign right. Most of that miss is from two shifts in SiO₂ between forms of opposite charge, which it made about 2.5 times too large.", "known_error": "In our tests in r²SCAN, a cell about twice as large moved 35 shifts at 16 charged defects by a mean 0.02 eV (1.5% of their mean size) and at most 0.08, and 12 shifts at 6 neutral ones by a mean 0.04 eV (6%) and at most 0.15, at a deep defect in silicon. A cutoff of 600 eV with harder PAW files for the light elements moved 20 shifts by a mean 0.01 eV (0.7%). Like atoms' core levels in the perfect cells differ by up to 0.04 eV, and mostly by under 0.01, so a shift of under 0.1 eV means little. Searching 61 defects again, with three times the random moves, found a lower state at 7 of their 183 stable charges (4%).", "notes": ["In our test on one pair of gas molecules, the frozen core of this PAW file for B made the B 1s shift 7% larger than all-electron ΔSCF's in PySCF.", "In our tests on a few gas molecules, this PAW file for Hf, with its frozen core, made Hf 4f shifts from the HfO₂ molecule's line about 0.3 eV (19%) larger than all-electron ΔSCF's in PySCF."], "lines": [{"line": "B 1s", "atom": "B1", "which": "the defect's own B", "neighbours_in_r²SCAN": "3 O at 1.38 to 1.39 Å", "Bader_charge_in_r²SCAN_e": 2.35, "against": "the line of B_Si(-1) in the same crystal", "shift_eV": {"r²SCAN": 0.63, "HSE06": 0.66, "PBEsol": 0.53}, "agreement_between_methods": "The three methods agree on the sign. They span 0.13 eV, or 21% of their mean size.", "parts_in_r²SCAN_eV": {"initial_state": 0.45, "screening": 0.18}, "alignment_and_images_included_in_r²SCAN_eV": 0.5, "reference_sites_in_r²SCAN": [{"neighbours": "4 O at 1.51 Å", "Bader_charge_e": 2.38}]}, {"line": "O 1s", "atom": "O2", "which": "the O whose bonds the defect changes most, or one of several such, which is on or near a site of its own, 1.4 Å from the nearest part of the defect", "neighbours_in_r²SCAN": "1 B at 1.38 Å and 2 Hf at 2.21 to 2.40 Å", "Bader_charge_in_r²SCAN_e": -1.51, "against": "the line of O in the perfect crystal", "shift_eV": {"r²SCAN": 0.41, "HSE06": 0.4, "PBEsol": 0.37}, "agreement_between_methods": "The three methods agree on the sign. They span 0.04 eV, or 10% of their mean size.", "parts_in_r²SCAN_eV": {"initial_state": 0.42, "screening": -0.01}, "alignment_and_images_included_in_r²SCAN_eV": 0.18, "reference_sites_in_r²SCAN": [{"neighbours": "1 Si at 1.62 Å and 2 Hf at 2.12 to 2.26 Å", "Bader_charge_e": -1.48}]}, {"line": "Hf 4f", "atom": "Hf6", "which": "the Hf whose bonds the defect changes most, or one of several such, which is on or near a site of its own, 2.3 Å from the nearest part of the defect", "neighbours_in_r²SCAN": "7 O at 1.99 to 2.26 Å", "Bader_charge_in_r²SCAN_e": 2.69, "against": "the line of Hf in the perfect crystal", "shift_eV": {"r²SCAN": 0.6, "HSE06": 0.63, "PBEsol": 0.59}, "agreement_between_methods": "The three methods agree on the sign. They span 0.04 eV, or 7% of their mean size.", "parts_in_r²SCAN_eV": {"initial_state": 0.6, "screening": 0.0}, "alignment_and_images_included_in_r²SCAN_eV": 0.17, "reference_sites_in_r²SCAN": [{"neighbours": "8 O at 2.12 to 2.26 Å", "Bader_charge_e": 2.74}]}], "structure_in_r²SCAN": {"shape": "One B lies 0.47 Å from a 4-fold site of Si, with 3 O at 1.38 to 1.39 Å. A 3-fold site of O is empty, 2.09 Å from the B.", "largest_force_eV_per_Å": 0.03, "triplet_above_the_closed_shell_at_this_structure_and_k_point_eV": 4.81, "nearest_and_most_shifted_atoms": {"columns": "atom, x, y and z (Å from the defect's middle), Bader charge (e), and initial-state shift (eV; B 1s, Hf 4f, O 1s and Si 2p) from its own site in the perfect crystal, or for one of the defect's own atoms from its reference", "rows": ["B1 0.001 0.801 -0.674 +2.35 +0.45", "O2 0.001 1.342 0.601 -1.51 +0.42", "O3 -1.133 0.519 -1.425 -1.47 +0.23", "O4 1.135 0.517 -1.426 -1.47 +0.23", "O5 -0.003 -1.646 2.826 -1.49 +0.71", "Hf6 -0.001 -3.081 1.077 +2.69 +0.60", "Hf7 0.002 0.499 2.645 +2.73 +0.46", "Hf8 0.001 0.423 -3.370 +2.73 +0.11", "O9 -1.192 -2.827 -0.763 -1.48 +0.54", "O10 1.191 -2.826 -0.764 -1.48 +0.53", "O11 -2.034 0.369 2.160 -1.48 +0.34", "O12 2.037 0.369 2.158 -1.48 +0.33", "O13 0.001 2.510 -2.996 -1.48 +0.19", "O14 2.063 -2.894 1.504 -1.48 +0.32", "O15 -2.067 -2.897 1.505 -1.48 +0.32", "O16 1.203 3.675 -0.814 -1.48 +0.35", "Hf17 0.000 3.700 1.054 +2.73 +0.56", "Si18 -0.006 -2.822 4.009 +3.18 +0.57", "O19 0.001 2.517 2.965 -1.46 +0.65", "O20 0.001 -5.032 0.678 -1.44 +0.76"]}, "references": {"B_Si(-1)": "One B lies on a 4-fold site of Si, with 4 O at 1.51 Å."}, "primitive_cell_Å": ["3.2906 3.2906 2.9854", "-3.2906 -3.2906 2.9854", "3.2906 -3.2906 -2.9854"], "supercell_matrix": [[3, 1, 1], [-1, 0, 2], [-2, -3, -2]], "nearest_image_Å": 13.7}, "run_times": ["r²SCAN relaxation in VASP, with core levels and a triplet's single point, 2 runs (179 to 180 atoms): 1,153 to 1,740 s each on 16 vCPUs (AMD EPYC, Intel Xeon).", "r²SCAN relaxation of the perfect cell in VASP, with core levels (180 atoms): 632 s on 16 vCPUs (AMD EPYC).", "r²SCAN single point in VASP, and its Bader charges in critic2, 3 runs (179 to 180 atoms): 283 to 880 s each on 16 vCPUs (AMD EPYC, Intel Xeon).", "r²SCAN single points without a core hole and with each, in VASP, from a semilocal warm-up, 4 runs (179 to 180 atoms): 571 to 1,209 s each on 16 vCPUs (AMD EPYC, Intel Xeon).", "HSE06 single point without a core hole, in VASP, from a semilocal warm-up, 3 runs (179 to 180 atoms): 1,627 to 2,858 s each on 16 vCPUs (AMD EPYC, Intel Xeon).", "HSE06 single point with a core hole, in VASP, from a semilocal warm-up, 6 runs (179 to 180 atoms): 1,858 to 2,924 s each on 16 vCPUs (AMD EPYC).", "PBEsol single points without a core hole and with each, in VASP, from a semilocal warm-up, 4 runs (179 to 180 atoms): 298 to 772 s each on 16 vCPUs (AMD EPYC, Intel Xeon).", "PBEsol single point without a core hole, in VASP, from a semilocal warm-up (180 atoms): 259 s on 16 vCPUs (AMD EPYC)."]}